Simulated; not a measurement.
{"formula": "Sr2LaF8", "space_group": "Immm", "property": "band gap", "method": {"name": "HSE06, without phonons or spin–orbit coupling", "program": "dft", "known_error": "We have no test on such magnets, and in our tests on 44 magnetic insulators of 3d metals HSE06 missed the measured gap by 0.7 eV on average."}, "notes": ["The least direct gap is taken within one spin.", "HSE06's band edges were sought on its k-mesh, at points where the ground state's bands lie at or near their edges, and where its own levels pointed to a narrower gap. So a place that symmetry doesn't fix is usually taken from those bands, and is only rough.", "Coordinates of k are in the reciprocal axes of the conventional cell.", "The remaining notes are on the crystal's structure and ground state.", "r²SCAN can choose the wrong magnetic order, or give one to a crystal that really has none."], "caution": "The crystal's structure or ground state is in some doubt; see the notes after the results.", "values": {"band_gap_eV": 2.47, "gap_type": "indirect", "valence_top_at": "zone-boundary point k = (0.5, 0.5, 0)", "conduction_bottom_at": "zone-boundary point k = (0, 0.5, 0.5)", "least_direct_gap_eV": 2.53, "least_direct_gap_at": "near k = (0.37, 0.5, 0.42)", "sizes_of_the_largest_moments_within_atomic_spheres_μB": {"F": 0.46}}, "structure": {"cell": {"a": 4.076, "b": 6.133, "c": 12.227}, "sites": [["Sr", "4i", 0, 0, 0.3119], ["La", "2a", 0, 0, 0], ["F", "4h", 0, 0.164, 0.5], ["F", "4j", 0.5, 0, 0.1148], ["F", "8l", 0, 0.2655, 0.1575]], "relaxed_in": "r²SCAN", "starting_structure": "a calculated one from the Alexandria database"}, "ground_state": {"method": "r²SCAN", "program": "dft", "energy_above_hull_meV_per_atom": 57, "band_gap_eV": 1.06, "magnetic_order": "ferromagnetic", "kind_of_order_is_decided_in_this_method": false}, "notes_on_the_results": {"notes": ["Both edges belong to the minority spin.", "The remaining notes are on the crystal's structure and ground state.", "The magnetic order is undecided, since the lowest states are too close to rank with confidence."]}, "run_times": {"this_property": ["HSE06 single point with band energies (11 atoms, 48 k-points, bands at 6 k-points, spin-polarised): 29 s on 16 vCPUs (AMD EPYC)."]}}